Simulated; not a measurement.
{"formula": "Mg3AuIn", "space_group": "C2/m", "property": "relaxed structure and formation energy", "method": {"name": "r²SCAN", "program": "dft", "known_error": "On alloys and other crystals with few anions or none in our tests, it missed measured formation enthalpies by 0.05 eV per atom and volumes by 1.5% on average. Its competing phases and elements may have used any of our builds. Put on one zero, their energies agreed within 0.13 meV per atom in nine of ten, but about one magnetic run in fifty ended in another state."}, "notes": ["The values with spin–orbit coupling rest on a further run, with no atom moved. All the others leave it out.", "The hull is built from a list of measured and predicted phases of these elements, in the same method. Most of those were relaxed by a learned potential and then loosely by DFT, which in a few left the potential's cell as it was.", "In our tests the cohesive energies of 22 transition metals missed by 0.4 eV per atom on average, and a compound carries its elements' errors in proportion.", "The states at the Fermi level are averaged over about 0.1 eV.", "A label such as Mg1 counts that element's sites, in the structure's order.", "The formation energy is relative to hcp Mg, fcc Au and tetragonal In.", "Our list of phases has no other structure of this formula, so none was compared."], "structure": {"cell": {"a": 10.504, "b": 4.634, "c": 8.848, "beta": 89.75}, "sites": [["Mg", "4i", 0.0972, 0, 0.1479], ["Mg", "4i", 0.1259, 0, 0.5967], ["Mg", "4i", 0.3947, 0, 0.1351], ["Au", "4i", 0.2349, 0, 0.8824], ["In", "4i", 0.408, 0, 0.6272]], "relaxed_in": "r²SCAN", "before_relaxation": {"source": "a calculated one from the Alexandria database", "space_group": "C2/m", "cell": {"a": 10.683, "b": 4.618, "c": 8.998, "beta": 90.74}, "sites": [["Mg", "4i", 0.101, 0, 0.145], ["Mg", "4i", 0.1218, 0, 0.6024], ["Mg", "4i", 0.3987, 0, 0.1344], ["Au", "4i", 0.2368, 0, 0.8806], ["In", "4i", 0.4038, 0, 0.6241]]}}, "values": {"formation_energy_eV_per_atom": -0.298, "energy_above_hull_meV_per_atom": 64, "cohesive_energy_eV_per_atom": 2.49, "band_gap_eV": 0.0, "states_at_fermi_level_per_eV_per_atom": 0.31, "unenhanced_sommerfeld_coefficient_mJ_per_K2_per_mol_of_atoms": 0.74, "density_g_per_cm3": 5.93, "volume_Å3_per_atom": 21.53, "magnetic_order": "none", "formation_energy_with_spin_orbit_eV_per_atom": -0.308, "band_gap_with_spin_orbit_eV": 0.0, "states_at_fermi_level_with_spin_orbit_per_eV_per_atom": 0.31, "dimensions_of_bonding": 3, "is_polar": false, "nearest_neighbours_Å": {"Mg–Au": 2.69, "Au–In": 2.89}, "neighbours": {"Mg1": "3 Au (1 at 2.75 and 2 at 2.92 Å), 2 In at 3.05 Å and 7 Mg at 3.13 to 3.41 Å", "Mg2": "1 Au at 2.78 Å, 5 In (1 at 2.98, 2 at 3.07 and 2 at 3.27 Å) and 4 Mg (1 at 3.16, 1 at 3.25 and 2 at 3.32 Å)", "Mg3": "3 Au (2 at 2.69 and 1 at 2.80 Å), 1 In at 2.96 Å and 8 Mg at 3.13 to 3.41 Å", "Au": "7 Mg at 2.69 to 2.92 Å, 1 In at 2.89 Å and 2 Au at 3.13 Å", "In": "1 Au at 2.89 Å, 8 Mg at 2.96 to 3.27 Å and 1 In at 2.96 Å"}, "lowest_mixture_of_other_formulas": [{"formula": "Mg2Au", "space_group": "Pnma", "share_of_atoms": 0.6, "formation_energy_eV_per_atom": -0.512}, {"formula": "MgIn", "space_group": "P4/mmm", "share_of_atoms": 0.4, "formation_energy_eV_per_atom": -0.136, "structure_is_from": "the Materials Project"}], "energy_above_that_mixture_meV_per_atom": 64}, "notes_on_the_results": {"notes": ["DFT reaches this structure both by itself and after a learned potential has taken the relaxation's first steps. No distortion of lower symmetry was looked for, except any that an order of spins or orbitals brings, so the crystal may be unstable against one.", "No moments survive from a start with parallel spins."]}, "run_times": {"relaxation_and_ground_state": ["The learned potential PET-MAD, first guess at the structure, which DFT may not use (10 atoms): 13 s on 4 vCPUs (AMD EPYC).", "r²SCAN single point, 3 runs (10 atoms): from 14 s (160 k-points, light settings) to 24 s (50 k-points, spin-polarised) on 4 vCPUs (Intel Xeon), summing to 57 s.", "r²SCAN single point, 2 runs (10 atoms): 6 s (160 k-points, spin-polarised, light settings) and 10 s (432 k-points) on 16 vCPUs.", "r²SCAN relaxation, 3 runs (10 atoms, 6 steps): from 16 s (72 k-points) to 33 s (432 k-points) on 16 vCPUs (Intel Xeon), summing to 67 s.", "r²SCAN single point with band energies (10 atoms, 240 k-points, bands at 287 k-points): 26 s on 16 vCPUs (Intel Xeon).", "r²SCAN single point with density of states (10 atoms, 108 k-points, 864-point k-mesh for the density of states): 13 s on 16 vCPUs (Intel Xeon).", "r²SCAN+SOC single point with density of states (10 atoms, 108 k-points, 864-point k-mesh for the density of states): 58 s on 16 vCPUs (Intel Xeon).", "Together these used 53 vCPU-minutes."]}}